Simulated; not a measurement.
{"formula": "YNb2Ru5B2", "space_group": "Cmmm", "property": "electric field gradients and quadrupole couplings", "method": {"name": "r²SCAN", "program": "dft", "known_error": "In our tests on 74 crystals, 83 quadrupole couplings of various elements lay typically 10% from the measured ones, and within 25% four times in five, though small ones can be far off."}, "notes": ["The gradients are for atoms at rest. Vzz is the tensor's principal value of largest size. A coupling is the size of eQVzz/h, for the isotope's tabulated quadrupole moment Q (Stone, IAEA, INDC(NDS)-0833, 2021). A site's number counts its element's sites in the structure's order."], "caution": "Some of these results are doubtful; see the notes after them.", "structure": {"cell": {"a": 13.365, "b": 13.52, "c": 3.072}, "sites": [["Y", "4i", 0, 0.1759, 0], ["Nb", "4e", 0.25, 0.25, 0], ["Nb", "4g", 0.3251, 0, 0], ["Ru", "2c", 0.5, 0, 0.5], ["Ru", "2d", 0, 0, 0.5], ["Ru", "8q", 0.1088, 0.3317, 0.5], ["Ru", "8q", 0.1843, 0.1016, 0.5], ["B", "4g", 0.1214, 0, 0], ["B", "4i", 0, 0.3794, 0]], "relaxed_in": "r²SCAN", "starting_structure": "a guess, made by putting other elements into another crystal's structure, and relaxing or resizing it with learned potentials"}, "values": {"sites": {"Y": {"Vzz_1e21_V_per_m2": 11.7, "asymmetry": 0.32}, "Nb1": {"Vzz_1e21_V_per_m2": -1.84, "asymmetry": 0.16, "isotope": "93Nb", "quadrupole_coupling_size_MHz": 14.2, "highest_NQR_line_MHz": 2.36}, "Nb2": {"Vzz_1e21_V_per_m2": 2.1, "asymmetry": 0.48, "isotope": "93Nb", "quadrupole_coupling_size_MHz": 16.2, "highest_NQR_line_MHz": 2.66}, "Ru1": {"Vzz_1e21_V_per_m2": 8.87, "asymmetry": 0.95, "isotope": "101Ru", "quadrupole_coupling_size_MHz": 98.6, "highest_NQR_line_MHz": 26.3}, "Ru2": {"Vzz_1e21_V_per_m2": 7.02, "asymmetry": 0.97, "isotope": "101Ru", "quadrupole_coupling_size_MHz": 78.1, "highest_NQR_line_MHz": 20.8}, "Ru3": {"Vzz_1e21_V_per_m2": -1.66, "asymmetry": 0.21, "isotope": "101Ru", "quadrupole_coupling_size_MHz": 18.5, "highest_NQR_line_MHz": 5.51}, "Ru4": {"Vzz_1e21_V_per_m2": -4.53, "asymmetry": 0.37, "isotope": "101Ru", "quadrupole_coupling_size_MHz": 50.4, "highest_NQR_line_MHz": 14.7}, "B1": {"Vzz_1e21_V_per_m2": -0.07, "asymmetry": 0.89, "Vzz_axis": "along b", "isotope": "11B", "quadrupole_coupling_size_MHz": 0.07, "highest_NQR_line_MHz": 0.039}, "B2": {"Vzz_1e21_V_per_m2": -0.07, "asymmetry": 0.79, "Vzz_axis": "along c", "isotope": "11B", "quadrupole_coupling_size_MHz": 0.066, "highest_NQR_line_MHz": 0.036}}}, "ground_state": {"method": "r²SCAN", "program": "dft", "energy_above_hull_meV_per_atom": 0, "magnetic_order": "none"}, "notes_on_the_results": {"notes": ["By Löwdin's projections, B1's p orbital along the axis of Vzz holds 0.89 electrons, and the two across it 0.85 each on average; B2's p orbital along the axis of Vzz holds 0.83 electrons, and the two across it 0.88 each on average. These counts move charge from anions to cations, so they compare only between sites with like neighbours, and to about 0.03 electron. In our tests an imbalance of under 0.2 electron followed the gradient poorly.", "At Y, Nb1, Nb2, Ru1, Ru2, Ru3 and Ru4, a coarser mesh of k-points may change the gradient by up to a quarter, or by 0.04 × 10²¹ V/m² where it is small.", "Where the asymmetry is near 1, Vzz's sign and axis say little."]}, "run_times": {"this_property": ["r²SCAN single point with electric field gradients, 2 runs (20 atoms): 15 s (312 k-points) and 17 s (650 k-points) on 16 vCPUs (AMD EPYC).", "r²SCAN single point (20 atoms, 312 k-points): 24 s on 16 vCPUs (AMD EPYC).", "Together these used 15 vCPU-minutes."]}}